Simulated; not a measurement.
{"formula": "Ag2Au5", "space_group": "C2/c", "property": "plasma frequency and Fermi velocity", "method": {"name": "r²SCAN", "program": "The DFT code and BoltzTraP2 26.3.1", "known_error": "In our tests on 28 metals, its plasma frequencies missed the measured ones by 13% in the median and were mostly too high, most of all in the magnets Fe and FeSn, at 1.7 and 2.6 times the measured."}, "notes": ["BoltzTraP2 interpolated the bands from 5121 irreducible k-points. The sums over the Fermi surface are at 300 K, without spin–orbit coupling. The plasma frequency is Drude's, unscreened. All electrons are taken to have one mean free path λ, which isn't calculated. Correlations that make electrons heavier are left out."], "values": {"plasma_frequency_eV": 7.46, "rms_fermi_velocity_1e5_m_per_s": 11.9, "resistivity_times_mean_free_path_1e-16_ohm_m2": 10.8, "lowest_plasma_frequency_eV": 7.13, "highest_plasma_frequency_eV": 7.67, "resistivity_times_mean_free_path_along_best_axis_1e-16_ohm_m2": 10.3, "resistivity_times_mean_free_path_along_worst_axis_1e-16_ohm_m2": 12.0}, "structure": {"cell": {"a": 12.933, "b": 5.006, "c": 7.569, "beta": 92.33}, "sites": [["Ag", "8f", 0.0713, 0.1671, 0.1061], ["Au", "4e", 0, 0.6666, 0.25], ["Au", "8f", 0.1422, 0.3334, 0.4634], ["Au", "8f", 0.2133, 0.1668, 0.82]], "relaxed_in": "r²SCAN", "starting_structure": "a calculated one from the Alexandria database"}, "ground_state": {"method": "r²SCAN", "program": "dft", "energy_above_hull_meV_per_atom": 13, "magnetic_order": "none"}, "notes_on_the_results": {"notes": ["The plasma frequency is 7.67 eV at 19° from [10−1], 7.57 along b and 7.13 at 10° from [101], with a root mean square of 7.46. On their own k-mesh, these sums have 0.26 states per eV and atom at the Fermi level.", "The resistivity times λ is 10.3 × 10⁻¹⁶ Ω m² at 18° from [10−1], 10.4 along b and 12.0 at 12° from [101], with a harmonic mean of 10.8."]}, "run_times": {"this_property": ["r²SCAN single point with band energies, 21 runs (14 atoms, 192 k-points): from 29 s to 2.0 min (both of those: bands at 569 k-points) on 16 vCPUs, summing to 20 min.", "BoltzTraP2, band interpolation and Boltzmann transport, 4 runs (14 atoms, 7 bands): from 18 s (85 irreducible k-points) to 25 s (1,815 irreducible k-points) on 4 vCPUs (AMD EPYC), summing to 82 s.", "BoltzTraP2, band interpolation and Boltzmann transport (14 atoms, 7 bands, 5,121 irreducible k-points): 69 s on 32 vCPUs (AMD EPYC).", "Together these used 6.0 vCPU-hours."]}}